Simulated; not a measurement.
{"formula": "Mg2RhAu", "space_group": "Fm-3m", "property": "optical response and colour of a metal", "method": {"name": "r²SCAN", "program": "dft", "known_error": "In our tests on 21 metals, its reflectance near 633 nm missed the measured one by 4 percentage points in the median, but by 19 to 28 in copper, TiN and AuAl₂, and in an earlier test by 38 in VN."}, "notes": ["The spectrum is that of independent particles, without local fields or spin–orbit coupling. The free electrons' damping isn't calculated, but taken as 0.1 eV. The transitions between bands are smeared by 0.1 eV, and their lifetimes, which would smooth peaks and dips, are left out.", "A reflectance is a flat surface's at normal incidence, and the colour is that of its mirror reflection in daylight. They and ε are means over polarisations. The film is free-standing and has that mean ε, and the sunlight is AM1.5G. The sphere is far smaller than the wavelength, and a value for a range is a mean over photon energy. The dip is the lowest clear local minimum from 390 to 750 nm, and its place is only rough.", "r²SCAN puts the filled d bands of Au too high, so any transitions from them begin too low, in a true metal by some tenths of an eV.", "The lowest plasmon is taken as the first energy at which ε₁ rises through zero with an ε₂ under 2, or under 5 if that zero is sharp. The strongest peak of energy loss can lie far higher. Over 8 eV ε₁ often grazes zero, so the plasmon can be many eV wide, and another zero could have counted. Its energy hasn't been tested against measurement."], "structure": {"cell": {"a": 6.324}, "sites": [["Mg", "8c", 0.25, 0.25, 0.25], ["Rh", "4a", 0, 0, 0], ["Au", "4b", 0.5, 0.5, 0.5]], "relaxed_in": "r²SCAN", "starting_structure": "a calculated one from the Materials Project"}, "values": {"unscreened_plasma_energy_of_free_electrons_eV": 6.67, "lowest_plasmon_eV": 10.86, "interband_onset_eV": null, "reflectance_percent": {"450 nm": 53, "550 nm": 47, "633 nm": 62, "650 nm": 64}, "permittivity_at_633_nm": {"ε1": -7.7, "ε2": 10}, "dip_in_reflectance": {"wavelength_nm": 520, "reflectance_percent": 45}, "interband_ε2": {"0.5 eV": 26, "0.75 eV": 15, "1 eV": 13, "1.25 eV": 15, "1.5 eV": 15, "2 eV": 9.4, "3 eV": 12, "5 eV": 3.3}, "plasmonic_quality_−ε1/ε2_at_633_nm": 0.75, "colour_CIELAB": {"L*": 76, "a*": 11, "b*": -1, "C*": 11}, "sunlight_absorbed_by_an_opaque_piece_percent": 32, "daylight_through_a_10_nm_film_percent": 38, "absorption_of_a_small_sphere_in_water_um2_per_um3": {"400 to 700 nm": 22, "700 to 1350 nm": 5.3}, "mean_interband_ε2_from_800_to_2500_nm": 15}, "ground_state": {"method": "r²SCAN", "program": "dft", "energy_above_hull_meV_per_atom": 32, "magnetic_order": "none"}, "notes_on_the_results": {"notes": ["The mean ε₁ first rises through zero at 6.05 eV, but with an ε₂ of 3.0 that is too damped to count as a plasmon. With such a loss a zero counts only if its width is under a fifth of its energy, and this one's width is 2.82 eV. The lowest zero that is sharp, or has little loss, is the plasmon at 10.86 eV.", "Up to 8 eV, the mean ε₂ of the transitions between bands has a local peak of 14 at 2.6 eV. It is already over 1 at 0.3 eV, the lowest energy that is looked at, so no onset is given. A clear window, in which it stays under 1 just above the plasmon, is looked for only where the plasmon lies under 5 eV.", "Between 0.5 and 5 eV, a small sphere of it in water absorbs with its most prominent peak at 4.88 eV, where its cross-section for each volume is 128 μm² per μm³ and ε is −2.1 + 3.5i. The sphere's plasmon needs ε₁ near −3.5 and a small ε₂.", "The remaining notes are on the crystal's structure and ground state.", "The crystal lies 32 meV per atom above another structure of this formula, one from OQMD in space group P4/mmm."]}, "run_times": {"this_property": ["r²SCAN single point with independent-particle optics (4 atoms, 1,024 k-points, 55 bands, k·p interpolation between the k-points): 19 s on 4 vCPUs (AMD EPYC)."]}}